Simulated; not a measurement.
{"formula": "K4NaCe3O8", "space_group": "R-3m", "property": "band gap", "method": {"name": "HSE06, without phonons or spin–orbit coupling", "program": "The DFT code, with its own PAW data", "known_error": "We have no test on such magnets, and in our tests on 44 magnetic insulators of 3d metals HSE06 missed the measured gap by 0.7 eV on average."}, "notes": ["The remaining notes are on the crystal's structure and ground state.", "r²SCAN+U can choose the wrong magnetic order, or give one to a crystal that really has none."], "caution": "The crystal's structure or ground state is in some doubt; see the notes after the results.", "values": {"band_gap_eV": 0.43, "gap_type": null, "least_direct_gap_eV": null, "sizes_of_the_largest_moments_within_atomic_spheres_μB": {"Ce": 0.83}}, "structure": {"cell": {"a": 7.13, "c": 18.503}, "sites": [["K", "3a", 0, 0, 0], ["K", "9e", 0.5, 0, 0], ["Na", "3b", 0, 0, 0.5], ["Ce", "9d", 0.5, 0, 0.5], ["O", "6c", 0, 0, 0.2321], ["O", "18h", 0.1527, 0.8473, 0.104]], "relaxed_in": "r²SCAN+U (U = 1 eV on Ce)", "starting_structure": "a calculated one from the Alexandria database"}, "ground_state": {"method": "r²SCAN+U", "program": "dft", "energy_above_hull_meV_per_atom": 23, "band_gap_eV": 0.0, "magnetic_order": "ferromagnetic", "kind_of_order_is_decided_in_this_method": false}, "notes_on_the_results": {"notes": ["By itself the majority spin has a gap of 0.43 eV, and the minority spin one of 3.75.", "The band edges were sought over the whole zone, but the least direct gap wasn't.", "HSE06's state is the lowest that the DFT code found in a search among other orbitals, spin states and valences, in the ground state's cell and magnetic order.", "It lies 5.2 meV per atom below the state that HSE06 reaches without a search, which over the whole zone has no gap, or one under 0.05 eV.", "Atoms of Ce whose moments are alike in size in r²SCAN+U, at about 0.34 μB, have from 0.05 to 0.83 μB in it.", "Its electrons have less symmetry than the structure, which wasn't relaxed in that state.", "A distortion would probably widen the gap.", "The search can miss a lower state, and doesn't try orders of the charges or orbitals that need a larger cell.", "The gap is from a k-mesh of 64 points, and changes by under 1% on one of 216.", "The remaining notes are on the crystal's structure and ground state.", "The magnetic order is undecided, since the lowest states are too close to rank with confidence.", "The ground state's Fermi level lies less than 0.1 eV above a gap of about 2.3 eV, with 1 electron between them for every 16 atoms, and about 0.1 eV below a gap of about 0.7 eV, with 2 holes between them for every 16 atoms.", "The crystal comes out as a metal with its U, which suits insulators: a U favours moments, and an order of charges or orbitals that would open a gap can be missed."]}, "run_times": {"this_property": ["HSE06 single point (16 atoms, 4×4×4 k-mesh, spin-polarised): 55 s on 16 vCPUs (Intel Xeon).", "HSE06 search for a lower state of the electrons (16 atoms, 4×4×4 k-mesh, spin-polarised): 14 min on 16 vCPUs (Intel Xeon).", "HSE06 single point with a search for the band edges (16 atoms, 4×4×4 k-mesh, spin-polarised): 91 s on 16 vCPUs (Intel Xeon).", "HSE06 single point with a search for the band edges, on a denser k-mesh (16 atoms, 6×6×6 k-mesh, spin-polarised): 3.5 min on 16 vCPUs (Intel Xeon).", "HSE06 single point, repeated for the band edges of the state without a search (16 atoms, 4×4×4 k-mesh, spin-polarised): 90 s on 16 vCPUs (Intel Xeon).", "HSE06 single point for the band edges of the state without a search (16 atoms, 4×4×4 k-mesh, spin-polarised): 2.7 min on 16 vCPUs (Intel Xeon).", "Together these used 6.5 vCPU-hours."]}}